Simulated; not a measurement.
{"formula": "CdZnSe2", "space_group": "Pmn2_1", "property": "point defect", "of": {"defect": "interstitial H"}, "method": {"name": "HSE06 supercell at one k-point, with the atoms held where r²SCAN+rVV10 left them after a search in PBEsol, and corrected for its size", "program": "VASP 6.6.1, with our DFT code for the band gap and the permittivities, and pydefect 0.10.1 for the correction", "known_error": "Hydrogen's levels were 0.09 eV from measured ones on average in eight semiconductors."}, "notes": ["Charges from +1 to −1 were calculated, in a supercell of 48 atoms whose images lie 9.9 Å apart. There, at one mean-value k-point, away from Γ, VASP relaxed twelve defect structures with PBEsol, and then, with r²SCAN+rVV10, the best at each charge that the defect held. A relaxation stops, often at its first step in the second functional, once it is predicted to gain under 4 meV more in the first or 8 meV in the second, and that gain is counted. One that runs out of steps may have up to 50 meV left. The size correction (after Kumagai and Oba) uses a static permittivity of 9.4 to 9.8 by axis.", "Only its likeliest places were calculated, so a lower one may have been missed. Only the nearest neighbours are listed, so longer bonds may be left out.", "The remaining notes are on the crystal's structure and ground state.", "The gap in r²SCAN+rVV10 is typically 20 to 30% too narrow, by our tests."], "values": {"host_band_gap_eV": 1.85, "stable_charges": [1, -1], "transition_levels": [{"charges": "+1/-1", "above_valence_band_eV": 1.49, "below_conduction_band_eV": 0.36}]}, "structure": {"cell": {"a": 4.119, "b": 7.26, "c": 6.751}, "sites": [["Cd", "2a", 0, 0.0935, 0], ["Zn", "2a", 0, 0.4228, 0.4973], ["Se", "2a", 0, 0.1042, 0.6106], ["Se", "2a", 0, 0.4351, 0.1325]], "relaxed_in": "r²SCAN+rVV10", "starting_structure": "a calculated one from the Alexandria database"}, "ground_state": {"method": "r²SCAN+rVV10", "program": "our DFT code", "energy_above_hull_meV_per_atom": 17, "magnetic_order": "none"}, "notes_on_the_results": {"notes": ["VASP then ran HSE06 on three of the defect's structures and on the perfect cell, with the atoms held. Those are the states that were stable in r²SCAN or might become so, and the hybrid hasn't tested any other charge. The valence-band top is the perfect cell's highest level, moved by r²SCAN's step from its k-point to the true top, and the gap of 1.8 eV is HSE06's by our DFT code.", "As the Fermi level rises through the gap, the defect's charge goes from +1 to −1. (+1/−1) lies 1.49 eV above the valence-band top and 0.36 eV below the conduction-band bottom. It takes more than one electron at once (negative U), and there the charge 0 lies 0.34 eV higher by a hydrogen-like estimate.", "Counting from the valence-band top, the study from r²SCAN+rVV10's energies, in the same gap, has (+1/−1) at 1.32 eV.", "At a charge of +1, it has 1 Se at 1.49 Å. At a charge of −1, it has 1 Zn at 1.70 Å and 2 Cd at 2.19 to 2.22 Å, and one Zn atom has moved 0.7 Å towards it.", "The remaining notes are on the crystal's structure and ground state.", "Another structure of this formula, one built by analogy in space group I-42d, lies 13 meV per atom below the crystal."]}, "run_times": {"this_property": ["Our DFT code, r²SCAN single point, 2 runs (8 atoms): 6 s (54 k-points) and 13 s (180 k-points) on 4 vCPUs (AMD EPYC).", "Our DFT code, r²SCAN single point with band energies, 3 runs (8 atoms): from 7 s (54 k-points, bands at 4 k-points) to 16 s (108 k-points, bands at 4 k-points) on 4 vCPUs (AMD EPYC), summing to 36 s.", "Our DFT code, HSE06 single point (8 atoms, 108 k-points): 83 s on 16 vCPUs (AMD EPYC).", "Our DFT code, r²SCAN DFPT Γ-point phonons, permittivity and Born charges with their ground state (8 atoms, 128 k-points, further k-points of its own for the field's response): 2.5 min on 16 vCPUs (AMD EPYC).", "pydefect, finite-size charge corrections, 17 runs: 2 to 3 s each on 4 vCPUs (AMD EPYC), summing to 35 s.", "Its runs, timed or not, include those on the perfect crystal, and the semilocal search for the defect's structures."]}}